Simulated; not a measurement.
{"material": "amorphous Al₀.₆Ca₀.₄O₀.₇₉N₀.₃₄ on Si", "family": "amorphous insulators on silicon, germanium and other cubic channels", "design": {"channel": "Si", "host": "Al", "guest": "Ca", "share": 0.4, "nitrogen": 0.3}, "what": "one periodic stack of amorphous Al₀.₆Ca₀.₄O₀.₇₉N₀.₃₄ and Si(001), with two interfaces", "formula": "Al39Ca26N27O60Si88", "method": "A stack is periodic, with two abrupt interfaces on Si(001), and has no native oxide, interlayer, hydrogen or fixed charge. The insulator has just enough extra anions to take the electrons of the faces' cut bonds. The insulator was melted and quenched between the faces by the learned potential PET-MAD, with every mass set to 25 u, under restraints that keep the channel whole, its back bonds free of anions, the anions apart and the film unpolarised. Then r²SCAN relaxed it for up to about eight steps at one k-point, with the channel's inner planes held, and lined up the two sides by the potentials at their atoms. The insulator's edges are medians over 6 cells of the glass alone, which PET-MAD quenched and r²SCAN relaxed. They are from PBE0 with 1/ε∞ of exact exchange, in one snapshot of PET-MAD's zero-point and 300 K vibrations. The channel's edges are HSE06's at r²SCAN's lattice, with the valence edge raised as spin–orbit coupling raises r²SCAN's. The code is our DFT code, but for the channel's lattice and spin–orbit shift and the glass's ε∞, which are VASP's.", "check_against_measurements": {"summary": "This method failed its check, against internal photoemission from one group on 12 channels and photoemission from seven groups on silicon. Between channels, a change in the insulator's conduction edge over the channel's valence edge was 0.68 eV off (root mean square), where 0.5 was allowed and predicting no change gives 0.70. A change of insulator was 0.69 eV off for electrons, against 0.64, and 0.87 for holes, against 0.92. Without silica, both were about twice as far off as predicting no change. Against internal photoemission, the conduction edges of insulators other than silica lay 0.5 eV too low on silicon, on average, and 0.5 eV too high on germanium. Barriers for holes were 0.7 eV too high on average, and Al₂O₃'s and HfO₂'s on silicon 0.9 to 2.3 eV too high. Nine of the alloy channels weren't compared, SiGe among them. The channel's gap, which the barrier for electrons subtracts, is unchecked, as are the density, the permittivity and the bonds.", "properties": {}}, "caveats": ["The potential feels no long-range field, and it sets where the ions near the interface end up, and so the interface's dipole. Melting eight pairs again in r²SCAN moved their mean barriers by up to 0.7 eV, and the standard errors leave that out.", "A stack has a gap if r²SCAN gives it over 0.3 eV at its one k-point. The others are averaged in, and the mean is unsound if they are the majority.", "By our own rule, a cell is partly crystallised if its cations' strongest Bragg peak is over half a perfect crystal's. Glassy ones have 0.15 to 0.4 of it, and some lie between.", "The hybrid's gaps of these glasses can miss those of real films by about 2 eV either way. Silica's is 9.9 eV against a measured 8.9 (Afanas'ev and Stesmans, 2000)."], "why_null": "On silicon, melts by this potential put the conduction edges of Al₂O₃, AlN and ZrO₂ 0.9 to 1.7 eV below those from internal photoemission, so such melts' barriers are left null where the cations are mostly Al or mostly Zr.", "against_photoemission": "This very pair wasn't compared. In the check's Al₂O₃ on Si, the insulator's conduction edge over the channel's valence edge is 1.37 eV below the median of 4 series of measurements (whose values span 0.6 eV), and the barrier for holes is 1.87 eV above the median of 6 series of measurements (whose values span 1.0 eV). Nitrogen moves the valence edge, and this design may miss by another amount.", "this_stack": {"electron_barrier_ev": null, "hole_barrier_ev": null, "r2scan_gap_at_one_k_point_ev": 0.762}, "mean_of_all_stacks": {"electron_barrier_ev": null, "hole_barrier_ev": null, "percent_with_a_gap": 60.0}, "partly_crystallised": false, "strongest_bragg_peak_of_the_cations": 0.223, "mean_atom_of_the_channel_faces": {"bonds_to_insulator_anions": 2.0, "bonds_to_insulator_cations": 0.125, "bonds_along_the_face": 0.0, "share_with_under_four_bonds": 0.0}, "largest_force_left_ev_angstrom": 0.224, "quench_ps": 13.8, "structure_from_learned_potential": {"lattice_angstrom": [[10.88, 0.0, 0.0], [0.0, 10.88, 0.0], [0.0, 0.0, 32.88]], "sites_fractional": [["Si", 0.9977, 0.0223, 0.4195], ["Si", 0.224, 0.2307, 0.412], ["Si", 0.0096, 0.54, 0.4243], ["Si", 0.2223, 0.7404, 0.4178], ["Si", 0.5112, 0.0112, 0.4203], ["Si", 0.7153, 0.2334, 0.4111], ["Si", 0.5389, 0.5104, 0.4177], ["Si", 0.7278, 0.7196, 0.4159], ["Si", 0.1171, 0.3874, 0.3762], ["Si", 0.3735, 0.1203, 0.3742], ["Si", 0.1138, 0.8776, 0.3749], ["Si", 0.3806, 0.6291, 0.3787], ["Si", 0.6158, 0.3726, 0.3685], ["Si", 0.8628, 0.1204, 0.373], ["Si", 0.6171, 0.8678, 0.3757], ["Si", 0.8757, 0.6256, 0.3737], ["Si", 0.9965, 0.2509, 0.3335], ["Si", 0.2468, 0.9964, 0.3326], ["Si", 0.9989, 0.7497, 0.3316], ["Si", 0.2525, 0.5041, 0.3343], ["Si", 0.4925, 0.2448, 0.3301], ["Si", 0.7435, 0.992, 0.332], ["Si", 0.4953, 0.7493, 0.3322], ["Si", 0.7519, 0.4982, 0.3314], ["Si", 0.125, 0.125, 0.2895], ["Si", 0.375, 0.375, 0.2895], ["Si", 0.125, 0.625, 0.2895], ["Si", 0.375, 0.875, 0.2895], ["Si", 0.625, 0.125, 0.2895], ["Si", 0.875, 0.375, 0.2895], ["Si", 0.625, 0.625, 0.2895], ["Si", 0.875, 0.875, 0.2895], ["Si", 0.0, 0.0, 0.2482], ["Si", 0.25, 0.25, 0.2482], ["Si", 0.0, 0.5, 0.2482], ["Si", 0.25, 0.75, 0.2482], ["Si", 0.5, 0.0, 0.2482], ["Si", 0.75, 0.25, 0.2482], ["Si", 0.5, 0.5, 0.2482], ["Si", 0.75, 0.75, 0.2482], ["Si", 0.125, 0.375, 0.2068], ["Si", 0.375, 0.125, 0.2068], ["Si", 0.125, 0.875, 0.2068], ["Si", 0.375, 0.625, 0.2068], ["Si", 0.625, 0.375, 0.2068], ["Si", 0.875, 0.125, 0.2068], ["Si", 0.625, 0.875, 0.2068], ["Si", 0.875, 0.625, 0.2068], ["Si", 0.0, 0.25, 0.1654], ["Si", 0.25, 0.0, 0.1654], ["Si", 0.0, 0.75, 0.1654], ["Si", 0.25, 0.5, 0.1654], ["Si", 0.5, 0.25, 0.1654], ["Si", 0.75, 0.0, 0.1654], ["Si", 0.5, 0.75, 0.1654], ["Si", 0.75, 0.5, 0.1654], ["Si", 0.125, 0.125, 0.1241], ["Si", 0.375, 0.375, 0.1241], ["Si", 0.125, 0.625, 0.1241], ["Si", 0.375, 0.875, 0.1241], ["Si", 0.625, 0.125, 0.1241], ["Si", 0.875, 0.375, 0.1241], ["Si", 0.625, 0.625, 0.1241], ["Si", 0.875, 0.875, 0.1241], ["Si", 0.9988, 0.0026, 0.0784], ["Si", 0.2407, 0.2564, 0.0843], ["Si", 0.0005, 0.5018, 0.0802], ["Si", 0.2412, 0.7572, 0.084], ["Si", 0.5015, 0.0021, 0.0828], ["Si", 0.7547, 0.2426, 0.083], ["Si", 0.5002, 0.5059, 0.0834], ["Si", 0.7519, 0.7456, 0.0821], ["Si", 0.1247, 0.3743, 0.0378], ["Si", 0.3747, 0.1405, 0.0467], ["Si", 0.1261, 0.8732, 0.0366], ["Si", 0.377, 0.6464, 0.0453], ["Si", 0.6289, 0.3721, 0.0463], ["Si", 0.8676, 0.1238, 0.0349], ["Si", 0.625, 0.8703, 0.0424], ["Si", 0.8747, 0.6255, 0.0375], ["Si", 0.97, 0.2782, 0.9934], ["Si", 0.2793, 0.0007, 0.0049], ["Si", 0.9706, 0.7696, 0.9915], ["Si", 0.283, 0.4949, 0.0075], ["Si", 0.4794, 0.2841, 0.005], ["Si", 0.7513, 0.9646, 0.9953], ["Si", 0.4769, 0.7879, 0.9969], ["Si", 0.7568, 0.4758, 0.0015], ["O", 0.0699, 0.2993, 0.6327], ["Ca", 0.9379, 0.4928, 0.6287], ["O", 0.1473, 0.5242, 0.8904], ["O", 0.8707, 0.5457, 0.8951], ["Ca", 0.9522, 0.0784, 0.5375], ["Al", 0.0171, 0.6208, 0.903], ["Al", 0.4656, 0.679, 0.8951], ["N", 0.4257, 0.0535, 0.6827], ["O", 0.3119, 0.1862, 0.7529], ["Al", 0.6309, 0.4132, 0.6503], ["N", 0.1046, 0.1365, 0.4192], ["O", 0.1681, 0.108, 0.8848], ["N", 0.3016, 0.6661, 0.7208], ["Ca", 0.7338, 0.817, 0.9179], ["O", 0.0017, 0.992, 0.8094], ["O", 0.2762, 0.9682, 0.5278], ["Al", 0.7759, 0.2959, 0.8417], ["N", 0.0162, 0.2822, 0.5277], ["Ca", 0.9157, 0.5178, 0.7438], ["O", 0.7841, 0.1188, 0.7325], ["Ca", 0.8226, 0.1165, 0.9229], ["N", 0.4098, 0.4184, 0.9872], ["O", 0.3309, 0.9877, 0.8273], ["Ca", 0.6514, 0.7561, 0.8082], ["N", 0.8615, 0.8681, 0.977], ["Ca", 0.0765, 0.9272, 0.8687], ["O", 0.4799, 0.3913, 0.7723], ["Al", 0.7469, 0.8265, 0.5837], ["Al", 0.1397, 0.1432, 0.6292], ["Al", 0.4688, 0.9436, 0.7251], ["Ca", 0.123, 0.3293, 0.8543], ["N", 0.6655, 0.5871, 0.4366], ["Al", 0.4563, 0.2516, 0.5967], ["O", 0.4798, 0.3581, 0.6378], ["O", 0.7312, 0.4333, 0.6097], ["Al", 0.3376, 0.8238, 0.8257], ["Al", 0.2015, 0.6317, 0.8449], ["O", 0.8692, 0.9565, 0.8799], ["N", 0.3993, 0.9227, 0.9805], ["O", 0.0403, 0.6193, 0.6814], ["Ca", 0.5723, 0.285, 0.4909], ["O", 0.6038, 0.7211, 0.8729], ["O", 0.2939, 0.9314, 0.7385], ["O", 0.4483, 0.7716, 0.7923], ["O", 0.9392, 0.3331, 0.7083], ["Al", 0.2013, 0.5807, 0.685], ["O", 0.2455, 0.3114, 0.9189], ["N", 0.7581, 0.3121, 0.4522], ["O", 0.4345, 0.0789, 0.9037], ["Ca", 0.4435, 0.7026, 0.6532], ["O", 0.8448, 0.625, 0.8034], ["Ca", 0.2394, 0.2661, 0.5296], ["O", 0.4134, 0.7469, 0.5338], ["Ca", 0.2745, 0.4747, 0.4552], ["O", 0.191, 0.4171, 0.6942], ["N", 0.0004, 0.5531, 0.5659], ["O", 0.746, 0.3931, 0.7525], ["Ca", 0.5048, 0.2845, 0.8975], ["O", 0.4609, 0.334, 0.552], ["Al", 0.6935, 0.065, 0.7767], ["Ca", 0.2192, 0.0268, 0.4639], ["N", 0.8679, 0.386, 0.9763], ["N", 0.9717, 0.997, 0.4709], ["Ca", 0.6823, 0.0523, 0.6694], ["Al", 0.2124, 0.7871, 0.7462], ["Al", 0.503, 0.0415, 0.9507], ["N", 0.9433, 0.4986, 0.4707], ["N", 0.546, 0.7972, 0.7106], ["Al", 0.7901, 0.2774, 0.7189], ["O", 0.7831, 0.8006, 0.4529], ["Al", 0.1962, 0.9254, 0.5723], ["Al", 0.4514, 0.6927, 0.7459], ["N", 0.0746, 0.0088, 0.6019], ["O", 0.0487, 0.7083, 0.8591], ["Ca", 0.8184, 0.3363, 0.5533], ["Al", 0.9679, 0.7155, 0.5695], ["Al", 0.6611, 0.6688, 0.709], ["N", 0.1232, 0.6376, 0.4386], ["Ca", 0.9852, 0.0242, 0.7331], ["Ca", 0.4757, 0.261, 0.7131], ["O", 0.6152, 0.9223, 0.5508], ["O", 0.924, 0.9131, 0.6789], ["Al", 0.3235, 0.1005, 0.8668], ["Al", 0.1653, 0.1787, 0.9337], ["Ca", 0.9683, 0.7776, 0.4781], ["Al", 0.0833, 0.295, 0.6874], ["N", 0.6722, 0.5062, 0.9577], ["O", 0.8204, 0.6826, 0.712], ["Al", 0.4952, 0.8305, 0.5701], ["Ca", 0.2266, 0.6233, 0.5625], ["O", 0.2708, 0.5917, 0.6345], ["Al", 0.3534, 0.3659, 0.8029], ["Al", 0.9545, 0.7571, 0.6924], ["Ca", 0.5852, 0.5289, 0.5609], ["Al", 0.5089, 0.5318, 0.9578], ["N", 0.6649, 0.9976, 0.9528], ["O", 0.2722, 0.2553, 0.4603], ["O", 0.0324, 0.7142, 0.9469], ["N", 0.4781, 0.6996, 0.9534], ["O", 0.6043, 0.5563, 0.6752], ["Al", 0.7908, 0.4303, 0.9275], ["Ca", 0.9673, 0.7857, 0.7974], ["Al", 0.836, 0.5176, 0.841], ["O", 0.2018, 0.7571, 0.8012], ["Ca", 0.2652, 0.3881, 0.6296], ["O", 0.2058, 0.4683, 0.5196], ["Al", 0.3971, 0.1091, 0.7922], ["O", 0.0131, 0.2141, 0.9487], ["Ca", 0.2546, 0.764, 0.9479], ["N", 0.4769, 0.9616, 0.4676], ["O", 0.7011, 0.4577, 0.5161], ["Al", 0.3757, 0.8615, 0.4962], ["N", 0.37, 0.232, 0.8349], ["O", 0.2472, 0.4788, 0.8194], ["N", 0.7797, 0.984, 0.6087], ["O", 0.7299, 0.1501, 0.5363], ["O", 0.0525, 0.8048, 0.7356], ["N", 0.532, 0.053, 0.7642], ["O", 0.6201, 0.1215, 0.4317], ["O", 0.3757, 0.896, 0.6034], ["N", 0.3019, 0.1741, 0.608], ["Al", 0.2742, 0.08, 0.7121], ["Al", 0.8519, 0.0136, 0.8297], ["Al", 0.7688, 0.475, 0.4672], ["O", 0.9208, 0.3778, 0.8359], ["O", 0.6753, 0.2816, 0.681], ["O", 0.2294, 0.5583, 0.9648], ["O", 0.4302, 0.5062, 0.9072], ["Ca", 0.704, 0.9653, 0.4829], ["N", 0.7531, 0.1472, 0.8225], ["Al", 0.0385, 0.4541, 0.5214], ["O", 0.6878, 0.4391, 0.8305], ["O", 0.7464, 0.3036, 0.8963], ["Al", 0.2709, 0.4677, 0.9226], ["O", 0.6032, 0.7354, 0.5968], ["O", 0.7699, 0.92, 0.7931], ["Al", 0.3995, 0.0449, 0.6278], ["O", 0.1134, 0.7902, 0.5603], ["O", 0.5973, 0.6067, 0.7583], ["Al", 0.6251, 0.4571, 0.7794], ["O", 0.2659, 0.815, 0.4599], ["O", 0.5462, 0.1138, 0.6058], ["O", 0.4744, 0.4389, 0.4556], ["Ca", 0.9659, 0.2643, 0.4579], ["Al", 0.9343, 0.9326, 0.6257], ["O", 0.5157, 0.204, 0.9645], ["N", 0.3164, 0.7346, 0.8739], ["O", 0.2094, 0.0696, 0.9678], ["N", 0.1328, 0.132, 0.6889], ["O", 0.8491, 0.7943, 0.5419], ["Al", 0.6707, 0.059, 0.5744], ["O", 0.8989, 0.7656, 0.6169]]}, "structure_after_r2scan": {"lattice_angstrom": [[10.88, 0.0, 0.0], [0.0, 10.88, 0.0], [0.0, 0.0, 32.88]], "sites_fractional": [["Si", 0.0009, 0.0191, 0.4185], ["Si", 0.2248, 0.2305, 0.4099], ["Si", 0.0103, 0.5397, 0.4228], ["Si", 0.2246, 0.7398, 0.4154], ["Si", 0.5124, 0.0138, 0.4182], ["Si", 0.7191, 0.2353, 0.4091], ["Si", 0.5388, 0.5142, 0.4144], ["Si", 0.7313, 0.7222, 0.4164], ["Si", 0.1178, 0.3878, 0.3756], ["Si", 0.3739, 0.1214, 0.3728], ["Si", 0.1157, 0.8777, 0.374], ["Si", 0.3819, 0.6319, 0.3771], ["Si", 0.6177, 0.3734, 0.3672], ["Si", 0.8662, 0.1194, 0.3726], ["Si", 0.6195, 0.869, 0.3759], ["Si", 0.8765, 0.6285, 0.3735], ["Si", 0.9975, 0.2507, 0.333], ["Si", 0.2473, 0.9966, 0.3316], ["Si", 0.9996, 0.7498, 0.3309], ["Si", 0.2535, 0.5046, 0.3335], ["Si", 0.4941, 0.2458, 0.3292], ["Si", 0.7444, 0.9929, 0.3316], ["Si", 0.4981, 0.7516, 0.3315], ["Si", 0.7532, 0.5003, 0.3308], ["Si", 0.125, 0.125, 0.2895], ["Si", 0.375, 0.375, 0.2895], ["Si", 0.125, 0.625, 0.2895], ["Si", 0.375, 0.875, 0.2895], ["Si", 0.625, 0.125, 0.2895], ["Si", 0.875, 0.375, 0.2895], ["Si", 0.625, 0.625, 0.2895], ["Si", 0.875, 0.875, 0.2895], ["Si", 0.0, 0.0, 0.2482], ["Si", 0.25, 0.25, 0.2482], ["Si", 0.0, 0.5, 0.2482], ["Si", 0.25, 0.75, 0.2482], ["Si", 0.5, 0.0, 0.2482], ["Si", 0.75, 0.25, 0.2482], ["Si", 0.5, 0.5, 0.2482], ["Si", 0.75, 0.75, 0.2482], ["Si", 0.125, 0.375, 0.2068], ["Si", 0.375, 0.125, 0.2068], ["Si", 0.125, 0.875, 0.2068], ["Si", 0.375, 0.625, 0.2068], ["Si", 0.625, 0.375, 0.2068], ["Si", 0.875, 0.125, 0.2068], ["Si", 0.625, 0.875, 0.2068], ["Si", 0.875, 0.625, 0.2068], ["Si", 0.0, 0.25, 0.1654], ["Si", 0.25, 0.0, 0.1654], ["Si", 0.0, 0.75, 0.1654], ["Si", 0.25, 0.5, 0.1654], ["Si", 0.5, 0.25, 0.1654], ["Si", 0.75, 0.0, 0.1654], ["Si", 0.5, 0.75, 0.1654], ["Si", 0.75, 0.5, 0.1654], ["Si", 0.125, 0.125, 0.1241], ["Si", 0.375, 0.375, 0.1241], ["Si", 0.125, 0.625, 0.1241], ["Si", 0.375, 0.875, 0.1241], ["Si", 0.625, 0.125, 0.1241], ["Si", 0.875, 0.375, 0.1241], ["Si", 0.625, 0.625, 0.1241], ["Si", 0.875, 0.875, 0.1241], ["Si", 0.0004, 0.0013, 0.0782], ["Si", 0.2431, 0.2541, 0.084], ["Si", 0.0014, 0.5009, 0.0799], ["Si", 0.244, 0.7548, 0.0835], ["Si", 0.5022, 0.0011, 0.0825], ["Si", 0.7557, 0.2424, 0.0824], ["Si", 0.5029, 0.5037, 0.0831], ["Si", 0.7545, 0.7441, 0.0819], ["Si", 0.1285, 0.3733, 0.0375], ["Si", 0.3754, 0.1385, 0.0452], ["Si", 0.1294, 0.8715, 0.0358], ["Si", 0.3818, 0.6452, 0.0446], ["Si", 0.6312, 0.3718, 0.0446], ["Si", 0.8712, 0.1236, 0.0339], ["Si", 0.6294, 0.8704, 0.0422], ["Si", 0.8778, 0.6252, 0.0358], ["Si", 0.9774, 0.2763, 0.9926], ["Si", 0.2825, 0.9964, 0.0031], ["Si", 0.977, 0.7702, 0.9902], ["Si", 0.2861, 0.4941, 0.007], ["Si", 0.4812, 0.2822, 0.0036], ["Si", 0.7569, 0.9635, 0.9948], ["Si", 0.4848, 0.785, 0.9965], ["Si", 0.7631, 0.4736, 0.9997], ["O", 0.0888, 0.2892, 0.6318], ["Ca", 0.958, 0.4637, 0.6276], ["O", 0.1624, 0.5204, 0.89], ["O", 0.8853, 0.5397, 0.893], ["Ca", 0.9693, 0.0756, 0.5349], ["Al", 0.0306, 0.616, 0.9024], ["Al", 0.4756, 0.6771, 0.8946], ["N", 0.4384, 0.042, 0.6808], ["O", 0.3256, 0.1717, 0.7505], ["Al", 0.646, 0.4063, 0.6476], ["N", 0.1055, 0.1368, 0.419], ["O", 0.1765, 0.1057, 0.8825], ["N", 0.3224, 0.6576, 0.7183], ["Ca", 0.7389, 0.8122, 0.9189], ["O", 0.0142, 0.9771, 0.8095], ["O", 0.2767, 0.9672, 0.5248], ["Al", 0.7934, 0.2891, 0.841], ["N", 0.0214, 0.2798, 0.5245], ["Ca", 0.9303, 0.5127, 0.739], ["O", 0.7959, 0.1107, 0.7308], ["Ca", 0.8334, 0.1094, 0.9246], ["N", 0.4099, 0.4154, 0.984], ["O", 0.3448, 0.9827, 0.8256], ["Ca", 0.6691, 0.7472, 0.8081], ["N", 0.8694, 0.8704, 0.9754], ["Ca", 0.0819, 0.9194, 0.8717], ["O", 0.4987, 0.3835, 0.7726], ["Al", 0.7363, 0.8145, 0.5782], ["Al", 0.1548, 0.1342, 0.6275], ["Al", 0.4817, 0.9362, 0.7241], ["Ca", 0.1402, 0.3265, 0.8546], ["N", 0.6679, 0.5859, 0.4332], ["Al", 0.4669, 0.2405, 0.5908], ["O", 0.5012, 0.3622, 0.6259], ["O", 0.7509, 0.4236, 0.6076], ["Al", 0.3514, 0.8184, 0.8234], ["Al", 0.2167, 0.6264, 0.8454], ["O", 0.8773, 0.9513, 0.8796], ["N", 0.405, 0.918, 0.9799], ["O", 0.057, 0.596, 0.6853], ["Ca", 0.5583, 0.2868, 0.4834], ["O", 0.6136, 0.7177, 0.8717], ["O", 0.3109, 0.92, 0.7363], ["O", 0.4659, 0.7686, 0.7902], ["O", 0.9544, 0.3214, 0.7052], ["Al", 0.2185, 0.5652, 0.6854], ["O", 0.255, 0.3057, 0.9173], ["N", 0.7578, 0.3114, 0.4515], ["O", 0.4447, 0.0741, 0.9023], ["Ca", 0.4532, 0.6934, 0.6525], ["O", 0.8651, 0.6165, 0.8003], ["Ca", 0.2468, 0.262, 0.5262], ["O", 0.4134, 0.7475, 0.5304], ["Ca", 0.2747, 0.4762, 0.4522], ["O", 0.2143, 0.4009, 0.6933], ["N", 0.0217, 0.542, 0.5675], ["O", 0.7625, 0.3855, 0.7498], ["Ca", 0.5163, 0.2791, 0.8988], ["O", 0.4616, 0.3163, 0.5449], ["Al", 0.7075, 0.0599, 0.7762], ["Ca", 0.232, 0.0252, 0.4597], ["N", 0.8756, 0.3837, 0.975], ["N", 0.97, 0.9897, 0.4691], ["Ca", 0.7202, 0.9858, 0.6761], ["Al", 0.2288, 0.7776, 0.7433], ["Al", 0.5093, 0.0368, 0.9504], ["N", 0.9443, 0.4996, 0.4697], ["N", 0.5655, 0.7927, 0.7081], ["Al", 0.8037, 0.2685, 0.7161], ["O", 0.7823, 0.7957, 0.456], ["Al", 0.207, 0.9185, 0.5705], ["Al", 0.4703, 0.6866, 0.7445], ["N", 0.0848, 0.0039, 0.5997], ["O", 0.0631, 0.7009, 0.8575], ["Ca", 0.8193, 0.3273, 0.5478], ["Al", 0.992, 0.7025, 0.5757], ["Al", 0.6773, 0.66, 0.7061], ["N", 0.1236, 0.6391, 0.4361], ["Ca", 0.0008, 0.0153, 0.7329], ["Ca", 0.5032, 0.235, 0.7159], ["O", 0.6241, 0.9112, 0.5489], ["O", 0.9219, 0.9142, 0.6796], ["Al", 0.333, 0.0955, 0.8658], ["Al", 0.173, 0.1737, 0.9324], ["Ca", 0.9706, 0.7681, 0.4803], ["Al", 0.1019, 0.2827, 0.6868], ["N", 0.6801, 0.5019, 0.955], ["O", 0.8359, 0.6756, 0.706], ["Al", 0.4956, 0.8246, 0.5673], ["Ca", 0.2405, 0.6132, 0.5605], ["O", 0.285, 0.5811, 0.634], ["Al", 0.3738, 0.3673, 0.8045], ["Al", 0.9741, 0.7462, 0.6851], ["Ca", 0.5901, 0.5099, 0.5636], ["Al", 0.5176, 0.53, 0.9573], ["N", 0.6711, 0.9942, 0.9516], ["O", 0.2804, 0.2549, 0.4573], ["O", 0.0392, 0.7172, 0.9446], ["N", 0.488, 0.6979, 0.9523], ["O", 0.6164, 0.5511, 0.6716], ["Al", 0.8014, 0.4259, 0.9259], ["Ca", 0.9915, 0.7761, 0.7945], ["Al", 0.8571, 0.5107, 0.8388], ["O", 0.2172, 0.7485, 0.7981], ["Ca", 0.2849, 0.3781, 0.6291], ["O", 0.2122, 0.4642, 0.5159], ["Al", 0.4087, 0.103, 0.7912], ["O", 0.0226, 0.2123, 0.9479], ["Ca", 0.2632, 0.7603, 0.9494], ["N", 0.4775, 0.969, 0.466], ["O", 0.6987, 0.4574, 0.5145], ["Al", 0.379, 0.8624, 0.4935], ["N", 0.3799, 0.2262, 0.833], ["O", 0.2653, 0.4783, 0.8192], ["N", 0.7874, 0.952, 0.6085], ["O", 0.7562, 0.1293, 0.5377], ["O", 0.0716, 0.8001, 0.7297], ["N", 0.546, 0.0503, 0.7621], ["O", 0.6216, 0.1242, 0.4286], ["O", 0.38, 0.8932, 0.6004], ["N", 0.316, 0.1675, 0.6068], ["Al", 0.2882, 0.0685, 0.7099], ["Al", 0.8642, 0.0047, 0.8291], ["Al", 0.7681, 0.4757, 0.4659], ["O", 0.9392, 0.3694, 0.8349], ["O", 0.6857, 0.2812, 0.6798], ["O", 0.232, 0.5567, 0.9641], ["O", 0.4391, 0.5041, 0.9061], ["Ca", 0.7149, 0.9766, 0.4788], ["N", 0.7714, 0.1419, 0.8203], ["Al", 0.0461, 0.4506, 0.5206], ["O", 0.7083, 0.4344, 0.8282], ["O", 0.7595, 0.2974, 0.8949], ["Al", 0.2843, 0.4612, 0.9242], ["O", 0.5991, 0.7234, 0.5935], ["O", 0.7811, 0.9139, 0.7914], ["Al", 0.4147, 0.0396, 0.6263], ["O", 0.1279, 0.7816, 0.5584], ["O", 0.6149, 0.5991, 0.7557], ["Al", 0.6446, 0.45, 0.7776], ["O", 0.2735, 0.814, 0.4565], ["O", 0.5553, 0.1042, 0.6009], ["O", 0.4725, 0.4448, 0.4523], ["Ca", 0.9662, 0.2668, 0.4556], ["Al", 0.9507, 0.9231, 0.6255], ["O", 0.5187, 0.2001, 0.9634], ["N", 0.3295, 0.7324, 0.8717], ["O", 0.215, 0.0555, 0.9633], ["N", 0.1466, 0.1184, 0.6866], ["O", 0.8616, 0.7637, 0.5504], ["Al", 0.6863, 0.0449, 0.5753], ["O", 0.9733, 0.7561, 0.6276]]}, "definitions": "The barrier for holes is the channel's valence edge less the insulator's, and that for electrons is the insulator's conduction edge less the channel's. By our own rule, the glass's valence edge passes over one filled level for every 20 anions, which in oxides usually puts it 0.2 to 0.7 eV under the highest, and with nitrogen can put it further. Its conduction edge passes over up to as many empty levels that are spread over fewer than ten atoms.", "run_times": ["r²SCAN and HSE06 on the channel's crystal in our DFT code (8 atoms): 26 s on 16 vCPUs (Intel Xeon).", "melt, quench and vibrations of the glass with PET-MAD, 6 runs (128 atoms): 1,989 to 3,092 s each on 4 vCPUs (AMD EPYC, Intel Xeon).", "r²SCAN relaxation of the glass in our DFT code, 6 runs (128 atoms): 128 to 1,227 s each on 16 vCPUs (AMD EPYC, Intel Xeon).", "levels of the glass in our DFT code, once with HSE06 and twice with dielectric-dependent PBE0, 6 runs (128 atoms): 198 to 693 s each on 16 vCPUs (AMD EPYC, Intel Xeon).", "melt and quench of the insulator on the channel with PET-MAD, 10 runs (240 atoms): 596 to 2,521 s each on 16 vCPUs (AMD EPYC, Intel Xeon).", "r²SCAN relaxation of the stack in our DFT code, 10 runs (240 atoms): 106 to 427 s each on 16 vCPUs (AMD EPYC, Intel Xeon)."]}